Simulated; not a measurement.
{"formula": "KInAl2Cl8", "space_group": "R-3", "property": "effective masses", "method": {"name": "r²SCAN+rVV10 without spin–orbit coupling or phonons, as the bare bands' conductivity masses, averaged over each edge's carriers at 300 K", "program": "The DFT code and BoltzTraP2 26.3.1", "known_error": "We have no test on bands as narrow as its holes', whose masses depend strongly on the functional, and whose real carriers often hop as small polarons, while in our tests the electrons' masses of 12 semiconductors were 8% off HSE06's."}, "notes": ["A carrier's mass is the harmonic mean over directions.", "The distance to the next band is the least at one k-point, among the states within 0.1 eV of the edge.", "Spin–orbit coupling on its heavy atoms can change the masses markedly.", "Coordinates of k are in the reciprocal axes of the conventional cell.", "The remaining notes are on the crystal's structure and ground state.", "The gap of a halide in r²SCAN+rVV10 is typically 25 to 35% too narrow, by our tests."], "values": {"electron_mass_mₑ": 0.81, "electron_masses_by_direction_mₑ": {"in the ab plane": 0.73, "along c": 1.0}, "electron_density_of_states_mass_mₑ": 0.78, "effective_density_of_conduction_states_at_300_K_per_cm3": 1.7e+19, "conduction_bottom_at": "zone-boundary point k = (0, 0, 1.5)", "distance_to_the_next_conduction_band_eV": 0.68, "hole_mass_mₑ": 11, "hole_masses_by_direction_mₑ": {"in the ab plane": 7.8, "along c": 42}, "hole_density_of_states_mass_mₑ": 16, "effective_density_of_valence_states_at_300_K_per_cm3": 1.6e+21, "valence_top_at": "near k = (0.12, 0.1, 1.36)", "distance_to_the_next_valence_band_eV": 0.77}, "structure": {"cell": {"a": 6.7, "c": 26}, "sites": [["K", "3a", 0, 0, 0], ["In", "3b", 0, 0, 0.5], ["Al", "6c", 0, 0, 0.2607], ["Cl", "6c", 0, 0, 0.3429], ["Cl", "18f", -0.0011, 0.4155, 0.4338]], "relaxed_in": "r²SCAN+rVV10", "starting_structure": "a calculated one from the Alexandria database"}, "ground_state": {"method": "r²SCAN+rVV10", "program": "dft", "energy_above_hull_meV_per_atom": 15, "magnetic_order": "none"}, "run_times": {"this_property": ["r²SCAN+rVV10 single point with band energies, 5 runs (12 atoms, 32 k-points): from 6 s (bands at 35 k-points) to 14 s (bands at 320 k-points) on 16 vCPUs (Intel Xeon), summing to 52 s.", "r²SCAN+rVV10 single point with band energies (12 atoms, 32 k-points, bands at 1 k-point): 12 s on 4 vCPUs (Intel Xeon).", "BoltzTraP2, band interpolation and Boltzmann transport (12 atoms, 2 bands, 284 irreducible k-points): 3 s on 4 vCPUs (Intel Xeon).", "Together these used 15 vCPU-minutes."]}}